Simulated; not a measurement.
{"formula": "LaCo4Si4", "space_group": "I4/m", "property": "magnetic ground state among collinear orders", "method": {"name": "r²SCAN", "program": "dft", "known_error": "On metals of V to Ni other than oxides and halides in our tests, it told rightly whether a magnet has a net moment or is an antiferromagnet in 82 of 96, made strong magnets' net moments 14% too large on average, and gave moments to 13 of 22 that have no magnetic order. Its competing phases and elements may have used any of our builds. Put on one zero, their energies agreed within 0.13 meV per atom in nine of ten, but about one magnetic run in fifty ended in another state."}, "notes": ["The moments are spins alone, and a site's is that within a sphere whose radius is about 0.4 of its atom's shortest bond.", "r²SCAN puts the magnetic metals Cr, Fe and Co too low in energy beside many of their compounds, so one that has been made can seem unstable, most of all where that element is among its competing phases.", "Plain r²SCAN's moments in the antiferromagnetic metals that we tested were about right where the measured ones are large, but 1 to 2 μB too high where those are about 2 μB or less. Plain r²SCAN also gives moments, small or large, to many metals that have no magnetic order."], "caution": "Some of these results are doubtful; see the notes after them.", "structure": {"cell": {"a": 7.863, "c": 4.144}, "sites": [["La", "2a", 0, 0, 0], ["Co", "8h", 0.1135, 0.3934, 0], ["Si", "8h", 0.21, 0.6635, 0]], "relaxed_in": "r²SCAN", "starting_structure": "a calculated one from the Alexandria database"}, "values": {"magnetic_order": "antiferromagnetic", "kind_of_order_is_decided_in_this_method": false, "net_moment_μB_per_formula_unit": 0.0, "site_moments_μB": {"Co": [0.86, -0.86, 0.84, -0.84]}, "list_of_orders": [{"order": "the ground state's order (spins opposed in none of the Co–Co pairs at 2.44 Å, none at 2.69 Å and half at 3.74 Å)", "energy_meV_per_magnetic_atom": -1.5}, {"order": "parallel spins", "energy_meV_per_magnetic_atom": 0}, {"order": "spins opposed in none of the Co–Co pairs at 2.44 Å, none at 2.69 Å and all at 3.74 Å", "energy_meV_per_magnetic_atom": 1.3}, {"order": "spins opposed in 1/4 of the Co–Co pairs at 2.44 Å, 1/4 at 2.69 Å and half at 3.74 Å (0.2 to 0.8 μB on Co)", "energy_meV_per_magnetic_atom": 24}, {"order": "spins opposed in all of the Co–Co pairs at 2.44 Å, half at 2.69 Å and all at 3.74 Å (0.4 μB on Co)", "energy_meV_per_magnetic_atom": 32}]}, "ground_state": {"method": "r²SCAN", "program": "dft", "energy_above_hull_meV_per_atom": 72}, "notes_on_the_results": {"notes": ["By their coarse meshes of k-points, the list's energies can be several meV off.", "The magnetic order is undecided, since the lowest states are too close to rank with confidence. One of them has a net moment of 3.0 μB per formula unit, and the values are for another. Spins are parallel out to 2.70 Å, and opposed in half of the Co–Co pairs at 3.74 Å and in none at 4.14 Å. The spins form (110) layers 1.2 to 3.1 Å apart, three up and three down.", "This is the lowest state found from 13 collinear starts. The list's distances and energies, per Co, are from rougher runs with fewer k-points, on the structure relaxed from parallel spins. With the two compared states relaxed and with the full k-points, this state lies 1.4 meV per Co below parallel spins. The list leaves out further states, from +29 up.", "In its magnetic order, a distortion strains the crystal by up to 0.3%, which is averaged out in the structure that is given."]}}